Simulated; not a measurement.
{"formula": "Ba2Y(BO3)2Cl", "space_group": "P2_1/m", "property": "orbital make-up of the electronic states", "method": {"name": "r²SCAN, with Löwdin's projections of the states", "program": "our DFT code", "known_error": "In our tests on 61 crystals, our DFT code and VASP agreed within 0.05 eV on a centre and 1 point on a share nine times in ten, but another choice of orbitals often changes a share by 10 to 60% of itself, and typically moves a centre by 0.1 eV, or by 0.3 for an early metal's d and 0.7 for a metal's p."}, "notes": ["Our DFT code projects the states on free atoms' orbitals, made orthogonal by Löwdin's method, and our own script averages over energy, so counts and shares are approximate.", "A shell's centre is the mean energy of the middle 80% of its filled states, over all its element's atoms, and its marks are the means around their 10% and 90% points. Its count includes its share of the bonds, so a formally empty shell has one too.", "What a shell has below the lowest energy that is counted, as in the 2s bands of N, O and F, is left out, so its count can be short.", "Energies are from the valence-band top, and states are counted down to −12 eV, or −17 for Ba 5p. A shell may have gaps between its marks, so its centre is a mean and needn't be a level. Weight in a distant band can pull a mark far out, and the centre too.", "The shares of the highest filled and the lowest empty state are means over any states that are degenerate with them. Those within 0.3 eV can differ, since a flatter band nearby can outweigh that state.", "The rest of the states lies in shells that aren't named, such as most elements' outer s, or in no orbital, as between the atoms. Most metals' empty p shells aren't projected on, so their neighbours' counts and shares take in part of that weight.", "The empty d shell of Ba is projected on for the shares, and not for the counts.", "The d shells of Ba and Y are wide enough to take in part of the neighbours' states, so their weight in the filled states can be too high.", "These states are calculated without spin–orbit coupling, which would split Ba 5p.", "The remaining notes are on the crystal's structure and ground state.", "The gap in r²SCAN is typically 20 to 30% too narrow, by our tests."], "structure": {"cell": {"a": 6.436, "b": 5.308, "c": 11.31, "beta": 96.08}, "sites": [["Ba", "2e", 0.0923, 0.25, 0.2061], ["Ba", "2e", 0.3428, 0.25, 0.5751], ["Y", "2e", 0.3471, 0.25, 0.9131], ["B", "2e", 0.6237, 0.25, 0.2746], ["B", "2e", 0.7895, 0.25, 0.9269], ["O", "2e", 0.4758, 0.25, 0.3535], ["O", "2e", 0.9924, 0.25, 0.9059], ["O", "4f", 0.2913, 0.5278, 0.7624], ["O", "4f", 0.3247, 0.5303, 0.0656], ["Cl", "2e", 0.8509, 0.25, 0.5862]], "relaxed_in": "r²SCAN", "starting_structure": "a calculated one from the Materials Project"}, "values": {"filled_shells": {"Ba 5p": {"electrons_per_atom": 5.9, "centre_eV": -10.82, "lower_mark_eV": -11.1, "upper_mark_eV": -10.0}, "Y 4d": {"electrons_per_atom": 1.2, "centre_eV": -3.23, "lower_mark_eV": -5.7, "upper_mark_eV": -1.1}, "B 2p": {"electrons_per_atom": 1.1, "centre_eV": -4.04, "lower_mark_eV": -5.0, "upper_mark_eV": -3.1}, "O 2p": {"electrons_per_atom": 5.0, "centre_eV": -2.4, "lower_mark_eV": -5.2, "upper_mark_eV": -0.6}, "Cl 3p": {"electrons_per_atom": 5.8, "centre_eV": -2.13, "lower_mark_eV": -2.6, "upper_mark_eV": -1.5}}, "shares_within_0.3_eV_of_the_valence_band_top_percent": {"O 2p": 92, "Ba 5d": 3, "Cl 3p": 2, "Y 4d": 1, "the rest": 2}, "shares_within_0.3_eV_of_the_conduction_band_bottom_percent": {"Ba 5d": 68, "Y 4d": 7, "O 2p": 5, "B 2p": 2, "Cl 3p": 1, "the rest": 18}, "shares_of_the_highest_filled_state_percent": {"O 2p": 97, "Ba 5d": 1, "Cl 3p": 1, "the rest": 1}, "shares_of_the_lowest_empty_state_percent": {"Ba 5d": 74, "Y 4d": 11, "O 2p": 4, "B 2p": 2, "the rest": 9}}, "ground_state": {"method": "r²SCAN", "program": "our DFT code", "energy_above_hull_meV_per_atom": 0, "magnetic_order": "none"}, "notes_on_the_results": {"notes": ["The highest energy at which Ba 5p holds most of the states is −10.54 eV, and the next band begins 4.40 eV above that."]}, "run_times": {"this_property": ["Our DFT code, r²SCAN single point with density of states, 2 runs (24 atoms, 60 k-points, 495-point k-mesh for the density of states): 46 to 51 s each on 16 vCPUs (AMD EPYC).", "Of these, the runs added for the analysis of the shells (methods run: r²SCAN) used 12 vCPU-minutes.", "Of these, the runs added for the analysis of the band edges (methods run: r²SCAN) used 14 vCPU-minutes.", "A calculation may also rest on runs that weren't added for it."]}}